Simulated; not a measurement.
{"formula": "LaIrBN", "space_group": "P4/nmm", "property": "plasma frequency and Fermi velocity", "method": {"name": "r²SCAN", "program": "The DFT code and BoltzTraP2 26.3.1", "known_error": "In our tests on 28 metals, its plasma frequencies missed the measured ones by 13% in the median and were mostly too high, most of all in the magnets Fe and FeSn, at 1.7 and 2.6 times the measured."}, "notes": ["BoltzTraP2 interpolated the bands from 1105 irreducible k-points. The sums over the Fermi surface are at 300 K, without spin–orbit coupling. The plasma frequency is Drude's, unscreened. All electrons are taken to have one mean free path λ, which isn't calculated. Correlations that make electrons heavier are left out."], "structure": {"origin_choice": 2, "cell": {"a": 3.878, "c": 7.573}, "sites": [["La", "2c", 0.25, 0.25, 0.3292], ["Ir", "2a", 0.75, 0.25, 0], ["B", "2c", 0.25, 0.25, 0.8561], ["N", "2c", 0.25, 0.25, 0.6591]], "relaxed_in": "r²SCAN", "starting_structure": "a calculated one from the Open Quantum Materials Database"}, "values": {"plasma_frequency_eV": 3.25, "rms_fermi_velocity_1e5_m_per_s": 5.15, "resistivity_times_mean_free_path_1e-16_ohm_m2": 26.2, "lowest_plasma_frequency_eV": 3.12, "highest_plasma_frequency_eV": 3.31, "resistivity_times_mean_free_path_along_best_axis_1e-16_ohm_m2": 24.1, "resistivity_times_mean_free_path_along_worst_axis_1e-16_ohm_m2": 31.8}, "ground_state": {"method": "r²SCAN", "program": "dft", "energy_above_hull_meV_per_atom": 0, "magnetic_order": "none"}, "notes_on_the_results": {"notes": ["The plasma frequency is 3.31 eV in the ab plane and 3.12 along c, with a root mean square of 3.25. On their own k-mesh, these sums have 0.22 states per eV and atom at the Fermi level.", "The resistivity times λ is 24.1 × 10⁻¹⁶ Ω m² in the ab plane and 31.8 along c, with a harmonic mean of 26.2."]}, "run_times": {"this_property": ["r²SCAN single point with band energies, 2 runs (8 atoms, 384 k-points): 14 s (bands at 75 k-points) and 16 s (bands at 175 k-points) on 4 vCPUs (AMD EPYC).", "r²SCAN single point with band energies, 5 runs (8 atoms, 384 k-points): from 10 s (bands at 320 k-points) to 14 s (bands at 1,105 k-points) on 16 vCPUs (AMD EPYC), summing to 55 s.", "BoltzTraP2, band interpolation and Boltzmann transport, 4 runs (8 atoms, 5 bands): from 5 s (75 irreducible k-points) to 11 s (1,105 irreducible k-points) on 4 vCPUs (AMD EPYC), summing to 29 s.", "Together these used 19 vCPU-minutes."]}}